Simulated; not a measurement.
{"material": "amorphous Ca₀.₆Si₀.₄O₁.₄ on GaN", "family": "amorphous insulators on GaN and silicon carbide", "design": {"channel": "GaN", "host": "Ca", "guest": "Si", "share": 0.4, "nitrogen": 0}, "what": "one cell of amorphous Ca₀.₆Si₀.₄O₁.₄", "formula": "Ca28O66Si19", "method": "Quenched from the melt with the learned potential PET-MAD, which also gave the vibrations, and relaxed with its cell in r²SCAN (our DFT code). The gap with vibrations is from one snapshot, so its difference from the gap at rest is noisy. A gap is at Γ. It passes over one filled level for every 20 anions, and up to as many empty ones that are spread over fewer than ten atoms. The optical permittivity is from r²SCAN in VASP.", "check_against_measurements": {"summary": "Barriers for holes were compared with 18 photoemission values from three groups, mostly of simple oxides on GaN. A change of insulator within one group's values was 0.63 eV off, against 1.03 eV for predicting no change, but among the metal oxides alone it was hardly better than predicting no change. Barriers for electrons failed the same check (1.6 eV off, no better than no change), and oxynitrides, the interface's own dipole and the other properties are unchecked.", "properties": {"barrier for holes": {"bar": "missed, with an error in a change of 0.63 eV, where 0.5 was allowed and predicting no change gives 1.03", "least_change_taken_as_resolved": "0.65 eV"}}, "failed": {"barrier for electrons": "an error in a change of 1.63 eV, against a bar of 0.50 and 1.60 for predicting no change"}}, "known_limit": "Against 12 measured cases on GaN and SiC, ten of this method's conduction edges were within about 0.8 eV, as often high as low. MgO's was about 3 eV too low, and that of an oxide of Al and Ti 1.5 eV too high. So a change in the barrier for electrons between insulators was no better than predicting none.", "caveats": ["By our own rule, a cell is partly crystallised if its cations' strongest Bragg peak is over half a perfect crystal's. Glassy ones have 0.15 to 0.4 of it, and some lie between.", "The hybrid's gaps of these glasses can miss those of real films by about 2 eV either way. Silica's is 9.9 eV against a measured 8.9 (Afanas'ev and Stesmans, 2000), and MgO's barriers on GaN are 2.3 eV for holes and 0.1 for electrons, against a measured 1.2 and 2.8 (Supardan and colleagues, 2019)."], "quench_ps": 13.8, "partly_crystallised": false, "density_g_cm3": 2.787, "optical_permittivity_zz": 2.706, "gap_ev": {"r2scan": 4.361, "hse06": 5.37, "dielectric_dependent_pbe0": 7.2, "dielectric_dependent_pbe0_with_vibrations": 7.03}, "cations": {"Ca": {"anions_around": 5.857, "median_bond_angstrom": 2.386}, "Si": {"anions_around": 4.0, "median_bond_angstrom": 1.631}}, "largest_force_left_ev_angstrom": 0.09, "structure_from_learned_potential": {"lattice_angstrom": [[11.831, 0.0, 0.0], [0.0, 11.831, 0.0], [0.0, 0.0, 11.831]], "sites_fractional": [["Si", 0.9868, 0.7597, 0.6162], ["Ca", 0.8608, 0.1229, 0.0571], ["Ca", 0.0127, 0.6263, 0.0453], ["O", 0.4731, 0.4809, 0.753], ["O", 0.7508, 0.2133, 0.5489], ["O", 0.8843, 0.0273, 0.6921], ["Si", 0.8789, 0.8749, 0.0924], ["Si", 0.2772, 0.9766, 0.8632], ["O", 0.7103, 0.1837, 0.325], ["Ca", 0.9073, 0.8152, 0.8589], ["O", 0.8534, 0.4308, 0.4668], ["O", 0.2121, 0.6471, 0.3016], ["Si", 0.1312, 0.2707, 0.3314], ["Si", 0.7629, 0.3293, 0.8287], ["Ca", 0.9558, 0.527, 0.7425], ["O", 0.651, 0.2856, 0.7587], ["O", 0.1248, 0.8472, 0.2746], ["O", 0.2838, 0.7579, 0.5275], ["O", 0.5114, 0.4041, 0.5413], ["O", 0.4409, 0.1382, 0.4477], ["O", 0.9042, 0.6447, 0.2326], ["O", 0.2972, 0.9909, 0.1153], ["Si", 0.6173, 0.146, 0.229], ["O", 0.3048, 0.4767, 0.6083], ["O", 0.021, 0.2902, 0.4159], ["O", 0.2063, 0.542, 0.0311], ["O", 0.8813, 0.3163, 0.1401], ["O", 0.2461, 0.9791, 0.469], ["Si", 0.4439, 0.3069, 0.1342], ["Ca", 0.2036, 0.5685, 0.4909], ["O", 0.548, 0.2714, 0.2249], ["O", 0.409, 0.4351, 0.1679], ["O", 0.277, 0.7749, 0.1224], ["Si", 0.5217, 0.61, 0.7775], ["Ca", 0.943, 0.2124, 0.6089], ["O", 0.6788, 0.1353, 0.1087], ["O", 0.3435, 0.8334, 0.3252], ["Ca", 0.1058, 0.955, 0.1036], ["Ca", 0.6953, 0.3369, 0.0635], ["Si", 0.1571, 0.448, 0.9436], ["Ca", 0.0182, 0.7001, 0.3676], ["Ca", 0.6319, 0.9543, 0.0159], ["Si", 0.7501, 0.1291, 0.4441], ["O", 0.7185, 0.781, 0.8413], ["O", 0.4606, 0.9132, 0.4784], ["O", 0.3353, 0.0991, 0.8635], ["O", 0.972, 0.837, 0.5031], ["Ca", 0.3352, 0.0703, 0.2883], ["O", 0.6965, 0.7282, 0.3086], ["O", 0.5366, 0.6085, 0.9128], ["Ca", 0.7226, 0.0986, 0.7577], ["Ca", 0.8058, 0.9207, 0.5524], ["O", 0.3441, 0.2203, 0.1614], ["O", 0.7344, 0.4333, 0.9118], ["O", 0.869, 0.0639, 0.4377], ["Ca", 0.0401, 0.9927, 0.3813], ["Ca", 0.2497, 0.7415, 0.712], ["O", 0.0436, 0.5077, 0.3833], ["Ca", 0.492, 0.2002, 0.8312], ["Ca", 0.4337, 0.3193, 0.3938], ["O", 0.0447, 0.412, 0.5959], ["Ca", 0.7248, 0.6157, 0.9553], ["O", 0.852, 0.7291, 0.6634], ["O", 0.0505, 0.6456, 0.583], ["O", 0.2479, 0.3479, 0.9262], ["O", 0.4891, 0.8561, 0.1088], ["O", 0.047, 0.1816, 0.0584], ["Si", 0.3254, 0.8693, 0.4633], ["O", 0.4977, 0.3113, 0.008], ["Si", 0.7153, 0.742, 0.7114], ["O", 0.5403, 0.0394, 0.2565], ["Ca", 0.5056, 0.8965, 0.751], ["Ca", 0.3024, 0.1087, 0.6234], ["O", 0.9207, 0.9613, 0.1891], ["Si", 0.9898, 0.4183, 0.4729], ["Si", 0.4197, 0.4111, 0.6434], ["O", 0.4375, 0.7082, 0.7374], ["O", 0.6571, 0.8368, 0.6358], ["Ca", 0.2386, 0.1732, 0.0093], ["O", 0.9096, 0.6315, 0.8985], ["Ca", 0.2327, 0.4782, 0.2152], ["Ca", 0.7002, 0.3876, 0.5947], ["O", 0.0504, 0.8158, 0.7228], ["Ca", 0.1882, 0.3463, 0.7093], ["O", 0.1465, 0.1382, 0.3083], ["Ca", 0.55, 0.8487, 0.295], ["O", 0.6491, 0.6176, 0.7101], ["O", 0.1244, 0.4982, 0.8223], ["O", 0.7989, 0.2208, 0.9063], ["O", 0.0388, 0.4066, 0.01], ["Ca", 0.8619, 0.4563, 0.2749], ["O", 0.8276, 0.9495, 0.9884], ["O", 0.7288, 0.5552, 0.1521], ["Si", 0.3614, 0.877, 0.0717], ["O", 0.1511, 0.9913, 0.9164], ["O", 0.7766, 0.7789, 0.1103], ["O", 0.2756, 0.9322, 0.733], ["O", 0.5851, 0.0289, 0.8614], ["Si", 0.238, 0.7726, 0.2552], ["O", 0.5011, 0.0577, 0.6439], ["O", 0.0934, 0.3387, 0.2107], ["Ca", 0.0646, 0.0097, 0.7398], ["O", 0.1246, 0.1685, 0.6636], ["O", 0.2422, 0.343, 0.3689], ["Ca", 0.407, 0.4855, 0.9709], ["O", 0.8531, 0.363, 0.7294], ["O", 0.3779, 0.2871, 0.6873], ["O", 0.6506, 0.0299, 0.4732], ["Si", 0.0122, 0.3056, 0.1017], ["O", 0.35, 0.8776, 0.9319], ["Si", 0.5154, 0.0413, 0.5107], ["Si", 0.7691, 0.6755, 0.2087], ["O", 0.9911, 0.8125, 0.0421]]}, "structure_after_r2scan": {"lattice_angstrom": [[11.457, 0.183, 0.427], [0.183, 11.538, -0.051], [0.427, -0.051, 12.241]], "sites_fractional": [["Si", 0.9952, 0.7797, 0.6338], ["Ca", 0.8708, 0.1209, 0.0341], ["Ca", 0.9764, 0.5791, 0.0645], ["O", 0.5101, 0.4835, 0.7237], ["O", 0.7544, 0.2674, 0.4595], ["O", 0.859, 0.0648, 0.6424], ["Si", 0.8505, 0.8296, 0.1442], ["Si", 0.2438, 0.9668, 0.8619], ["O", 0.7424, 0.1544, 0.275], ["Ca", 0.9446, 0.8179, 0.8987], ["O", 0.8433, 0.4826, 0.4863], ["O", 0.2289, 0.6616, 0.307], ["Si", 0.133, 0.2907, 0.3487], ["Si", 0.7866, 0.306, 0.8066], ["Ca", 0.9536, 0.5284, 0.7526], ["O", 0.6595, 0.2727, 0.7614], ["O", 0.1301, 0.8708, 0.287], ["O", 0.3267, 0.7504, 0.5151], ["O", 0.5074, 0.4093, 0.5266], ["O", 0.4468, 0.147, 0.4338], ["O", 0.8562, 0.5834, 0.2375], ["O", 0.29, 0.9997, 0.1119], ["Si", 0.6297, 0.1408, 0.2017], ["O", 0.3068, 0.5096, 0.6269], ["O", 0.0046, 0.3331, 0.4113], ["O", 0.1775, 0.521, 0.0402], ["O", 0.8878, 0.312, 0.1416], ["O", 0.2692, 0.9759, 0.4822], ["Si", 0.4525, 0.3143, 0.1415], ["Ca", 0.2056, 0.5884, 0.4886], ["O", 0.5637, 0.2743, 0.2189], ["O", 0.4049, 0.441, 0.1856], ["O", 0.2781, 0.7816, 0.1259], ["Si", 0.5344, 0.61, 0.7791], ["Ca", 0.9357, 0.2233, 0.5651], ["O", 0.6807, 0.1374, 0.0757], ["O", 0.3576, 0.8487, 0.3148], ["Ca", 0.095, 0.9388, 0.1138], ["Ca", 0.7034, 0.3436, 0.0462], ["Si", 0.1691, 0.4171, 0.9485], ["Ca", 0.9714, 0.7267, 0.3308], ["Ca", 0.6404, 0.9541, 0.9874], ["Si", 0.7666, 0.1407, 0.4038], ["O", 0.7448, 0.8098, 0.8582], ["O", 0.4925, 0.9146, 0.4513], ["O", 0.2892, 0.0994, 0.86], ["O", 0.9847, 0.8282, 0.5088], ["Ca", 0.3441, 0.07, 0.286], ["O", 0.6282, 0.6589, 0.2872], ["O", 0.5322, 0.5956, 0.9092], ["Ca", 0.6794, 0.0818, 0.716], ["Ca", 0.8093, 0.9272, 0.5269], ["O", 0.354, 0.222, 0.1683], ["O", 0.7738, 0.4165, 0.8908], ["O", 0.8915, 0.0784, 0.4185], ["Ca", 0.0805, 0.997, 0.4345], ["Ca", 0.2714, 0.7207, 0.6923], ["O", 0.0442, 0.5557, 0.3902], ["Ca", 0.4671, 0.2308, 0.8434], ["Ca", 0.4351, 0.3337, 0.3841], ["O", 0.0521, 0.4531, 0.5834], ["Ca", 0.7243, 0.6133, 0.9423], ["O", 0.8649, 0.7216, 0.6708], ["O", 0.0919, 0.6769, 0.6396], ["O", 0.2966, 0.353, 0.9322], ["O", 0.4932, 0.8613, 0.0815], ["O", 0.0464, 0.1353, 0.1158], ["Si", 0.3561, 0.8666, 0.4533], ["O", 0.5072, 0.3257, 0.017], ["Si", 0.7377, 0.7658, 0.7326], ["O", 0.5488, 0.0369, 0.2361], ["Ca", 0.4825, 0.9057, 0.7539], ["Ca", 0.2933, 0.0992, 0.6348], ["O", 0.8242, 0.8587, 0.2716], ["Si", 0.9829, 0.4672, 0.4753], ["Si", 0.4214, 0.4255, 0.6369], ["O", 0.451, 0.7128, 0.7433], ["O", 0.6754, 0.8646, 0.6636], ["Ca", 0.2455, 0.1737, 0.0292], ["O", 0.9207, 0.633, 0.9102], ["Ca", 0.2171, 0.4949, 0.2263], ["Ca", 0.6931, 0.405, 0.5971], ["O", 0.0076, 0.8759, 0.7272], ["Ca", 0.1775, 0.3557, 0.6845], ["O", 0.1609, 0.1559, 0.3544], ["Ca", 0.5698, 0.8393, 0.2604], ["O", 0.6733, 0.6376, 0.7385], ["O", 0.1112, 0.4521, 0.8383], ["O", 0.8462, 0.1919, 0.8659], ["O", 0.0826, 0.3208, 0.0116], ["Ca", 0.8208, 0.3984, 0.3169], ["O", 0.8476, 0.9316, 0.052], ["O", 0.6981, 0.5202, 0.1104], ["Si", 0.3588, 0.8833, 0.0617], ["O", 0.1103, 0.9611, 0.9191], ["O", 0.7501, 0.7363, 0.11], ["O", 0.2721, 0.9191, 0.7373], ["O", 0.5578, 0.0417, 0.8575], ["Si", 0.2456, 0.7873, 0.2598], ["O", 0.4984, 0.053, 0.6237], ["O", 0.103, 0.3298, 0.2205], ["Ca", 0.9974, 0.0687, 0.7573], ["O", 0.1101, 0.174, 0.6421], ["O", 0.2354, 0.3756, 0.3803], ["Ca", 0.4005, 0.5052, 0.0059], ["O", 0.862, 0.3513, 0.6981], ["O", 0.3751, 0.3009, 0.6835], ["O", 0.6656, 0.0547, 0.4623], ["Si", 0.0238, 0.2739, 0.1282], ["O", 0.3316, 0.8789, 0.9314], ["Si", 0.5223, 0.0491, 0.4925], ["Si", 0.7268, 0.6204, 0.1966], ["O", 0.9823, 0.7695, 0.1202]]}, "run_times": ["r²SCAN and HSE06 on the channel's crystal in our DFT code (4 atoms): 11 s on 16 vCPUs (Intel Xeon).", "melt, quench and vibrations of the glass with PET-MAD, 6 runs (113 atoms): 1,828 to 2,548 s each on 4 vCPUs (AMD EPYC).", "r²SCAN relaxation of the glass in our DFT code, 6 runs (113 atoms): 233 to 663 s each on 16 vCPUs (AMD EPYC, Intel Xeon).", "levels of the glass in our DFT code, once with HSE06 and twice with dielectric-dependent PBE0, 6 runs (113 atoms): 206 to 513 s each on 16 vCPUs (AMD EPYC, Intel Xeon).", "melt and quench of the insulator on the channel with PET-MAD, 10 runs (297 atoms): 826 to 1,990 s each on 16 vCPUs (AMD EPYC, Intel Xeon).", "r²SCAN relaxation of the stack in our DFT code, 10 runs (387 atoms): 422 to 897 s each on 16 vCPUs (Intel Xeon)."]}